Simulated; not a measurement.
{"formula": "Cd2SnO4", "space_group": "Pbam", "property": "relaxed structure and ground state", "method": {"name": "rVV10", "program": "VASP 6.6.1", "in_general": "The crystal is relaxed with density functional theory in VASP, a plane-wave PAW code, using rVV10, a nonlocal van der Waals functional, with spin. DFT starts from a learned potential's guess (PET-MAD or PET-OMat) where that lies near the starting structure, and from the starting structure too where the guess goes far. A few collinear magnetic orders are tried wherever a moment survives, and the relaxation keeps the starting symmetry unless such an order lowers it. All this is at 0 K, for perfectly ordered crystals, without zero-point energy, spin–orbit coupling or a Hubbard U. VASP gives the energies, forces and stresses, and our own optimiser moves the atoms and the cell, with the stress corrected for the finite cutoff."}, "structure": {"cell": {"a": 5.67, "b": 10.11, "c": 3.256}, "sites": [["Cd", "4g", 0.0589, 0.3241, 0], ["Sn", "2b", 0, 0, 0.5], ["O", "4g", 0.2367, 0.0388, 0], ["O", "4h", 0.1348, 0.8073, 0.5]], "relaxed_in": "rVV10", "starting_structure": "a measured one from the Crystallography Open Database", "before_relaxation": {"space_group": "Pbam", "cell": {"a": 5.546, "b": 9.888, "c": 3.193}, "sites": [["Cd", "4g", 0.058, 0.32, 0], ["Sn", "2b", 0, 0, 0.5], ["O", "4g", 0.21, 0.05, 0], ["O", "4h", 0.13, 0.81, 0.5]]}}, "values": {"volume_Å3_per_atom": 13.33, "density_g_per_cm3": 7.25, "formation_energy_eV_per_atom": -1.484, "band_gap_eV": 0.24, "least_direct_gap_eV": 0.27, "magnetic_order": "none"}, "measured": ["Measured at an unlisted temperature: a = 5.546 Å, b = 9.888 Å and c = 3.193 Å (Trömel, Zeitschrift für anorganische und allgemeine Chemie 371, 237, 1969; COD 1522049). The relaxed volume is 6.6% larger. In the measured cell, the relaxed fractional coordinates put every atom within 0.19 Å of its measured place."], "notes_on_the_results": {"notes": ["Relaxed Cd₂SnO₄: space group Pbam, 14 atoms in the primitive cell, 13.33 Å³ per atom, 7.25 g/cm³", "Neighbours: Cd has 6 O at 2.29 to 2.46 Å [CdO₆ trigonal prism]. Sn has 6 O (2 at 2.09 and 4 at 2.15 Å) [SnO₆ octahedron, angles 81 to 99°]. O1 has 2 Sn at 2.15 Å and 2 Cd at 2.29 and 2.46 Å. O2 has 1 Sn at 2.09 Å and 4 Cd (2 at 2.37 and 2 at 2.39 Å). The shortest Cd–Cd distance is 3.21 Å, Sn–Sn 3.26 Å and Cd–Sn 3.47 Å.", "DFT ends in this structure both from the starting structure and from a learned potential's guess.", "Formation energy: −1.484 eV per atom, from hcp Cd (space group P6_3/mmc), grey Sn (space group Fd-3m) and O₂ molecules.", "Magnetism: no moments survive from a start with parallel spins.", "Band gap (rVV10): 0.24 eV, indirect, from the zone-boundary point k = (0, 0, 0.5) to Γ. The least direct gap is 0.27 eV, at Γ. Here k is in the reciprocal axes of the conventional cell."]}, "run_times": {"this_calculation": ["VASP, rVV10 single point, 5 runs (14 atoms): from 58 s (24 k-points, spin-polarised, light settings) to 2.1 min (128 k-points) on 16 vCPUs, summing to 7.5 min.", "The learned potential PET-OMat, finite-difference Hessian to precondition DFT's relaxation, 2 runs (14 atoms): 9 to 10 s each on 4 vCPUs (AMD EPYC).", "VASP, rVV10 relaxation, 2 runs (14 atoms): 2.3 min (60 k-points, 3 steps) and 4.7 min (24 k-points, 6 steps) on 16 vCPUs.", "VASP, rVV10 single point with band energies (14 atoms, 112 k-points, bands at 165 k-points): 3.9 min on 16 vCPUs (AMD EPYC).", "Together these used 4.9 vCPU-hours."]}}